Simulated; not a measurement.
{"formula": "Ba7BiTe5", "space_group": "Cmcm", "property": "band gap", "method": {"name": "HSE06, without phonons or spin–orbit coupling", "program": "dft", "known_error": "In our tests HSE06 left no gap in two magnets that are measured to have one of about 1 eV or more."}, "notes": ["The calculation keeps the crystal's symmetry, so it could miss a gap that needs orbitals or charges to order, or atoms to pair.", "The remaining notes are on the crystal's structure and ground state.", "r²SCAN+rVV10 can give a metal moments that are too large, or that the real one lacks, and can choose the wrong order."], "caution": "The crystal's structure or ground state is in some doubt; see the notes after the results.", "structure": {"cell": {"a": 4.962, "b": 16.176, "c": 29.049}, "sites": [["Ba", "4c", 0, 0.4565, 0.25], ["Ba", "8f", 0, 0.0892, 0.6108], ["Ba", "8f", 0, 0.186, 0.1815], ["Ba", "8f", 0, 0.3631, 0.5356], ["Bi", "4c", 0, 0.7986, 0.25], ["Te", "4a", 0, 0, 0], ["Te", "8f", 0, 0.2743, 0.074], ["Te", "8f", 0, 0.4522, 0.6433]], "relaxed_in": "r²SCAN+rVV10", "starting_structure": "a calculated one from the Alexandria database"}, "values": {"band_gap_eV": 0.0}, "ground_state": {"method": "r²SCAN+rVV10", "program": "dft", "energy_above_hull_meV_per_atom": 40, "band_gap_eV": 0.0, "band_gap_with_spin_orbit_eV": 0.0, "magnetic_order": "ferromagnetic", "kind_of_order_is_decided_in_this_method": false}, "notes_on_the_results": {"notes": ["The valence and conduction bands overlap, by at least 0.03 eV.", "It isn't counted as a half-metal in HSE06: the minority spin has a gap of 1.20 eV, but the Fermi level lies at or beyond its upper edge.", "The remaining notes are on the crystal's structure and ground state.", "The magnetic order is undecided, since a rougher run with opposed spins, which are slight within the atomic spheres, ended near or below parallel spins and wasn't followed up.", "The ground state's bands, in r²SCAN+rVV10, touch or overlap only slightly, and that functional can close a real gap."]}, "run_times": {"this_property": ["HSE06 single point with band energies (26 atoms, 12 k-points, bands at 3 k-points, spin-polarised): 2.4 min on 32 vCPUs (Intel Xeon)."]}}